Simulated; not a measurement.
{"formula": "Rb2MgZn3F12", "space_group": "R-3m", "property": "Bader charges", "method": {"name": "r²SCAN, with Bader's analysis of the density", "program": "our DFT code", "known_error": "In our tests on over 100 crystals, our DFT code's and VASP's mean charges of an element differed by 0.01 e in the median, and by about 0.3 e at most, in perchlorates, where our DFT code's match a calculation with all the electrons."}, "notes": ["Sites are numbered by element in the order of the structure's list, and are given only where an element's atoms differ by 0.05 e or more.", "A Bader charge is not an oxidation state: in a salt it's usually smaller, and in an alloy it also counts how the atoms share the space.", "Our own script averages the atoms' charges, and gives any maximum of the density on a bond between two like atoms of a non-metal or metalloid to those atoms.", "Electrons between the atoms, as in an electride, count as an atom's unless the density has a maximum there.", "The remaining notes are on the crystal's structure and ground state.", "Without a U, r²SCAN can turn an insulating oxide or halide with moments into a metal.", "r²SCAN can give a metal moments that are too large, or that the real one lacks, and can choose the wrong order."], "values": {"mean_charges_e": {"Rb": 0.94, "Mg": 1.79, "Zn": 1.69, "F": -0.73}, "charges_of_unlike_sites_e": {"F1": -0.7, "F2": -0.76}, "mean_basin_volumes_Å3": {"Rb": 29.7, "Mg": 4.4, "Zn": 7.5, "F": 14.9}}, "structure": {"cell": {"a": 7.278, "c": 17.385}, "sites": [["Rb", "6c", 0, 0, 0.3724], ["Mg", "3a", 0, 0, 0], ["Zn", "9d", 0.5, 0, 0.5], ["F", "18h", 0.1306, 0.8694, 0.1893], ["F", "18h", 0.1329, 0.8671, 0.9405]], "relaxed_in": "r²SCAN", "starting_structure": "a calculated one from the Alexandria database"}, "ground_state": {"method": "r²SCAN", "program": "our DFT code", "energy_above_hull_meV_per_atom": 14, "magnetic_order": "ferromagnetic"}, "notes_on_the_results": {"notes": ["The remaining notes are on the crystal's structure and ground state.", "The ground state's Fermi level lies about 0.5 eV below a gap of about 5.7 eV, with 2 holes between them for every 18 atoms."]}, "run_times": {"this_property": ["Our DFT code, r²SCAN single point with Bader charges (18 atoms, 484 k-points, spin-polarised): 68 s on 16 vCPUs (Intel Xeon)."]}}